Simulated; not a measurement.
{"material": "amorphous Sc₀.₇Al₀.₃O₁.₅ on GaN", "family": "amorphous insulators on GaN and silicon carbide", "design": {"channel": "GaN", "host": "Sc", "guest": "Al", "share": 0.3, "nitrogen": 0}, "what": "one cell of amorphous Sc₀.₇Al₀.₃O₁.₅", "formula": "Al13Sc31O66", "method": "Quenched from the melt with the learned potential PET-MAD, which also gave the vibrations, and relaxed with its cell in r²SCAN (our DFT code). The gap with vibrations is from one snapshot, so its difference from the gap at rest is noisy. A gap is at Γ. It passes over one filled level for every 20 anions, and up to as many empty ones that are spread over fewer than ten atoms. Our DFT code is version 0.2.0, and VASP is version 6.6.1, in our patched build r10. PET-MAD gives forces in two ways, as the gradient of its energy and by a quicker direct prediction, which needn't agree with it. This cell was quenched with the gradient, and the glasses in the method's own check against measurements with the direct forces. The optical permittivity is from r²SCAN in VASP.", "check_against_measurements": {"summary": "Barriers for holes were compared with 18 photoemission values from three groups, mostly of simple oxides on GaN. A change of insulator within one group's values was 0.63 eV off, against 1.03 eV for predicting no change, but among the metal oxides alone it was hardly better than predicting no change. Barriers for electrons failed the same check (1.6 eV off, no better than no change), and oxynitrides, the interface's own dipole and the other properties are unchecked.", "properties": {"barrier for holes": {"bar": "missed, with an error in a change of 0.63 eV, where 0.5 was allowed and predicting no change gives 1.03", "least_change_taken_as_resolved": "0.65 eV"}}, "failed": {"barrier for electrons": "an error in a change of 1.63 eV, against a bar of 0.50 and 1.60 for predicting no change"}}, "known_limit": "Against 12 measured cases on GaN and SiC, ten of this method's conduction edges were within about 0.8 eV, as often high as low. MgO's was about 3 eV too low, and that of an oxide of Al and Ti 1.5 eV too high. So a change in the barrier for electrons between insulators was no better than predicting none.", "caveats": ["By our own rule, a cell is partly crystallised if its cations' strongest Bragg peak is over half a perfect crystal's. Glassy ones have 0.15 to 0.4 of it, and some lie between.", "The hybrid's gaps of these glasses can miss those of real films by about 2 eV either way. Silica's is 9.9 eV against a measured 8.9 (Afanas'ev and Stesmans, 2000), and MgO's barriers on GaN are 2.3 eV for holes and 0.1 for electrons, against a measured 1.2 and 2.8 (Supardan and colleagues, 2019)."], "quench_ps": 13.8, "partly_crystallised": false, "density_g_cm3": 3.486, "optical_permittivity_zz": 3.754, "gap_ev": {"r2scan": 4.706, "hse06": 5.878, "dielectric_dependent_pbe0": 6.789, "dielectric_dependent_pbe0_with_vibrations": 6.421}, "cations": {"Al": {"anions_around": 4.308, "median_bond_angstrom": 1.791}, "Sc": {"anions_around": 5.871, "median_bond_angstrom": 2.116}}, "largest_force_left_ev_angstrom": 0.043, "structure_from_learned_potential": {"lattice_angstrom": [[11.005, 0.0, 0.0], [0.0, 11.005, 0.0], [0.0, 0.0, 11.005]], "sites_fractional": [["O", 0.5314, 0.0409, 0.7789], ["Sc", 0.2006, 0.9453, 0.1478], ["O", 0.5746, 0.7297, 0.2131], ["O", 0.7439, 0.9576, 0.6875], ["O", 0.1662, 0.8315, 0.5206], ["Sc", 0.3228, 0.1845, 0.0399], ["Sc", 0.8574, 0.6826, 0.9819], ["Sc", 0.4198, 0.7133, 0.8575], ["Sc", 0.1226, 0.1339, 0.3605], ["O", 0.7908, 0.8057, 0.1021], ["Sc", 0.429, 0.8576, 0.594], ["O", 0.1597, 0.3006, 0.4651], ["O", 0.1938, 0.0268, 0.9716], ["O", 0.0846, 0.4133, 0.7656], ["O", 0.0092, 0.689, 0.86], ["O", 0.3933, 0.3537, 0.0829], ["Al", 0.2946, 0.2372, 0.5427], ["O", 0.5225, 0.7897, 0.7302], ["Sc", 0.6549, 0.8808, 0.8322], ["O", 0.469, 0.2588, 0.3117], ["Al", 0.7285, 0.0386, 0.3251], ["Al", 0.7358, 0.4159, 0.0436], ["Sc", 0.9194, 0.0108, 0.7282], ["O", 0.1653, 0.2717, 0.9548], ["O", 0.9765, 0.1572, 0.8289], ["O", 0.2503, 0.7542, 0.887], ["O", 0.4459, 0.5895, 0.0075], ["Sc", 0.1665, 0.5921, 0.8076], ["O", 0.3752, 0.7162, 0.4801], ["O", 0.7557, 0.7099, 0.8263], ["Sc", 0.7616, 0.7362, 0.2729], ["Al", 0.0562, 0.7323, 0.1632], ["O", 0.8089, 0.4588, 0.8741], ["O", 0.5025, 0.1407, 0.092], ["O", 0.7059, 0.579, 0.0413], ["Sc", 0.4267, 0.5218, 0.6399], ["O", 0.2469, 0.1382, 0.2044], ["Al", 0.1695, 0.9699, 0.6058], ["O", 0.804, 0.5666, 0.3023], ["O", 0.0765, 0.6177, 0.6368], ["Al", 0.2125, 0.6792, 0.5407], ["O", 0.3189, 0.9867, 0.6663], ["O", 0.1629, 0.5561, 0.4404], ["O", 0.544, 0.7995, 0.9747], ["Sc", 0.4964, 0.65, 0.369], ["Sc", 0.7259, 0.8626, 0.5239], ["Al", 0.5766, 0.6679, 0.0666], ["Al", 0.8953, 0.2107, 0.1678], ["O", 0.0516, 0.0442, 0.5194], ["O", 0.8971, 0.9171, 0.8811], ["O", 0.9788, 0.5991, 0.1064], ["Sc", 0.459, 0.4143, 0.9173], ["O", 0.902, 0.8229, 0.5763], ["Sc", 0.259, 0.4311, 0.3581], ["Sc", 0.2934, 0.5771, 0.1216], ["O", 0.1402, 0.4523, 0.2133], ["O", 0.9892, 0.7269, 0.3098], ["O", 0.5622, 0.95, 0.5286], ["Sc", 0.407, 0.0817, 0.2998], ["O", 0.2142, 0.734, 0.1646], ["O", 0.6711, 0.711, 0.441], ["O", 0.9278, 0.4517, 0.4557], ["O", 0.0948, 0.9655, 0.2919], ["Sc", 0.9848, 0.5414, 0.3113], ["Al", 0.5267, 0.2932, 0.1617], ["O", 0.6628, 0.3667, 0.1816], ["O", 0.8867, 0.3463, 0.0785], ["O", 0.7255, 0.1995, 0.7637], ["O", 0.9828, 0.115, 0.074], ["O", 0.9634, 0.2281, 0.3103], ["Sc", 0.8583, 0.9691, 0.0518], ["O", 0.3045, 0.6498, 0.6824], ["Al", 0.2129, 0.3245, 0.8046], ["Sc", 0.7433, 0.5269, 0.4736], ["O", 0.9388, 0.2868, 0.6188], ["O", 0.8105, 0.9014, 0.3591], ["Sc", 0.9191, 0.6922, 0.6949], ["O", 0.7851, 0.0977, 0.1895], ["O", 0.6179, 0.3355, 0.9569], ["O", 0.5489, 0.5161, 0.4922], ["Sc", 0.6009, 0.1583, 0.9082], ["Sc", 0.5496, 0.942, 0.1159], ["O", 0.4096, 0.2162, 0.8707], ["O", 0.3272, 0.4382, 0.7866], ["Sc", 0.8753, 0.3034, 0.7826], ["O", 0.4708, 0.1995, 0.599], ["Sc", 0.6367, 0.1003, 0.6269], ["O", 0.0851, 0.9377, 0.7371], ["O", 0.5514, 0.5319, 0.7812], ["O", 0.359, 0.3889, 0.5226], ["O", 0.6796, 0.0038, 0.9774], ["O", 0.0308, 0.8585, 0.071], ["Sc", 0.0052, 0.8786, 0.4247], ["Al", 0.3925, 0.1209, 0.7327], ["Sc", 0.8622, 0.2621, 0.4625], ["Al", 0.7117, 0.5568, 0.7866], ["O", 0.7065, 0.3464, 0.4868], ["Al", 0.0761, 0.1356, 0.9498], ["O", 0.2485, 0.2101, 0.6959], ["Sc", 0.0607, 0.4333, 0.0526], ["O", 0.2947, 0.1057, 0.4452], ["O", 0.384, 0.537, 0.2777], ["O", 0.3791, 0.9418, 0.1715], ["Sc", 0.061, 0.4286, 0.5753], ["Sc", 0.5324, 0.3295, 0.4651], ["O", 0.7936, 0.5634, 0.6468], ["O", 0.1917, 0.5228, 0.9781], ["Sc", 0.0992, 0.8558, 0.8952], ["O", 0.5801, 0.0007, 0.2849], ["O", 0.7487, 0.1094, 0.468]]}, "structure_after_r2scan": {"lattice_angstrom": [[10.758, -0.001, 0.047], [-0.001, 11.04, -0.113], [0.047, -0.113, 11.234]], "sites_fractional": [["O", 0.535, 0.0392, 0.7767], ["Sc", 0.1985, 0.9432, 0.1431], ["O", 0.57, 0.7217, 0.2169], ["O", 0.756, 0.9388, 0.6881], ["O", 0.1641, 0.8309, 0.5217], ["Sc", 0.3289, 0.181, 0.0401], ["Sc", 0.856, 0.6723, 0.9837], ["Sc", 0.4229, 0.7071, 0.8607], ["Sc", 0.1129, 0.1388, 0.3463], ["O", 0.7853, 0.7987, 0.1019], ["Sc", 0.4267, 0.8595, 0.6005], ["O", 0.1341, 0.3051, 0.4658], ["O", 0.1875, 0.0296, 0.9751], ["O", 0.0772, 0.4155, 0.7751], ["O", 0.0063, 0.696, 0.8638], ["O", 0.4134, 0.3482, 0.0865], ["Al", 0.2638, 0.2416, 0.5406], ["O", 0.5181, 0.7914, 0.736], ["Sc", 0.6524, 0.8787, 0.8337], ["O", 0.4913, 0.254, 0.3069], ["Al", 0.7229, 0.0357, 0.3327], ["Al", 0.7472, 0.4126, 0.0205], ["Sc", 0.9094, 0.0321, 0.7499], ["O", 0.1724, 0.2762, 0.9636], ["O", 0.0053, 0.1724, 0.8257], ["O", 0.25, 0.7583, 0.8819], ["O", 0.4467, 0.5867, 0.011], ["Sc", 0.1628, 0.5957, 0.8149], ["O", 0.3733, 0.7223, 0.4848], ["O", 0.7548, 0.7143, 0.8327], ["Sc", 0.76, 0.7324, 0.2715], ["Al", 0.0569, 0.7289, 0.1579], ["O", 0.8089, 0.4718, 0.868], ["O", 0.5117, 0.1355, 0.0868], ["O", 0.7038, 0.5686, 0.049], ["Sc", 0.4232, 0.5083, 0.6474], ["O", 0.2438, 0.1449, 0.2018], ["Al", 0.1588, 0.969, 0.6056], ["O", 0.8, 0.5627, 0.3012], ["O", 0.0751, 0.6215, 0.6465], ["Al", 0.212, 0.6801, 0.5473], ["O", 0.3128, 0.9953, 0.6611], ["O", 0.1609, 0.5596, 0.4474], ["O", 0.5449, 0.7963, 0.979], ["Sc", 0.4926, 0.6475, 0.3757], ["Sc", 0.7289, 0.8513, 0.522], ["Al", 0.5775, 0.6676, 0.0701], ["Al", 0.8594, 0.2245, 0.1607], ["O", 0.0536, 0.0472, 0.5105], ["O", 0.9072, 0.9384, 0.8938], ["O", 0.9792, 0.5957, 0.1038], ["Sc", 0.4592, 0.4121, 0.9207], ["O", 0.9032, 0.7942, 0.5482], ["Sc", 0.2545, 0.4332, 0.3633], ["Sc", 0.298, 0.5765, 0.1289], ["O", 0.1427, 0.4561, 0.2183], ["O", 0.9868, 0.7276, 0.3009], ["O", 0.5663, 0.9465, 0.5359], ["Sc", 0.4052, 0.0857, 0.2959], ["O", 0.2181, 0.7347, 0.1655], ["O", 0.6655, 0.7058, 0.438], ["O", 0.9256, 0.4607, 0.4569], ["O", 0.0915, 0.9692, 0.2857], ["Sc", 0.9839, 0.5432, 0.3124], ["Al", 0.5464, 0.2794, 0.1594], ["O", 0.7057, 0.3183, 0.1545], ["O", 0.8997, 0.3451, 0.0427], ["O", 0.7556, 0.1736, 0.7724], ["O", 0.9657, 0.1245, 0.0738], ["O", 0.949, 0.2401, 0.296], ["Sc", 0.8602, 0.9672, 0.0639], ["O", 0.3047, 0.641, 0.6825], ["Al", 0.2058, 0.3217, 0.8095], ["Sc", 0.7415, 0.5308, 0.4751], ["O", 0.9241, 0.3056, 0.6235], ["O", 0.8057, 0.8992, 0.3609], ["Sc", 0.9183, 0.7093, 0.697], ["O", 0.7772, 0.0844, 0.1954], ["O", 0.625, 0.3341, 0.9413], ["O", 0.5421, 0.5113, 0.5013], ["Sc", 0.6069, 0.1527, 0.905], ["Sc", 0.5575, 0.9441, 0.1162], ["O", 0.4099, 0.2118, 0.8711], ["O", 0.3255, 0.4325, 0.7926], ["Sc", 0.8919, 0.3136, 0.792], ["O", 0.4947, 0.2035, 0.6119], ["Sc", 0.6475, 0.0911, 0.6297], ["O", 0.0663, 0.9281, 0.7273], ["O", 0.5477, 0.5371, 0.7858], ["O", 0.35, 0.3785, 0.522], ["O", 0.6812, 0.0003, 0.976], ["O", 0.0325, 0.8555, 0.0709], ["Sc", 0.0066, 0.8765, 0.419], ["Al", 0.3963, 0.1277, 0.7272], ["Sc", 0.8663, 0.268, 0.4595], ["Al", 0.7099, 0.5654, 0.782], ["O", 0.7076, 0.3518, 0.4632], ["Al", 0.0725, 0.1442, 0.9615], ["O", 0.2478, 0.2161, 0.6938], ["Sc", 0.0694, 0.4298, 0.057], ["O", 0.2942, 0.124, 0.4371], ["O", 0.3836, 0.5312, 0.2839], ["O", 0.3797, 0.9507, 0.1594], ["Sc", 0.0496, 0.4418, 0.5818], ["Sc", 0.5312, 0.3192, 0.4698], ["O", 0.791, 0.5762, 0.6462], ["O", 0.197, 0.5269, 0.9829], ["Sc", 0.0962, 0.8652, 0.8921], ["O", 0.5718, 0.9958, 0.291], ["O", 0.7488, 0.1141, 0.4697]]}, "run_times": ["r²SCAN and HSE06 on the channel's crystal in our DFT code (4 atoms): 11 s on 16 vCPUs (Intel Xeon).", "melt and quench of the insulator on the channel with PET-MAD, 10 runs (292 atoms): 882 to 1,529 s each on 16 vCPUs (AMD EPYC, Intel Xeon).", "r²SCAN relaxation of the stack in our DFT code, 10 runs (382 atoms): 391 to 1,156 s each on 16 vCPUs (Intel Xeon).", "melt, quench and vibrations of the glass with PET-MAD, on its energy's gradient, 6 runs (110 atoms): 1,768 to 1,846 s each on 4 vCPUs (Intel Xeon).", "r²SCAN relaxation of the glass in our DFT code, 6 runs (110 atoms): 106 to 324 s each on 16 vCPUs (AMD EPYC, Intel Xeon).", "levels of the glass in our DFT code, once with HSE06 and twice with dielectric-dependent PBE0, 6 runs (110 atoms): 231 to 377 s each on 16 vCPUs (AMD EPYC, Intel Xeon)."]}